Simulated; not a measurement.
{"formula": "Y6P2SeS3", "space_group": "C2/m", "property": "relaxed structure and formation energy", "method": {"name": "r²SCAN", "program": "dft", "known_error": "On compounds other than oxides and halides in our tests, it missed measured formation enthalpies by 0.06 eV per atom and volumes by 1.6% on average. Its competing phases and elements may have used any of our builds. Put on one zero, their energies agreed within 0.13 meV per atom in nine of ten, but about one magnetic run in fifty ended in another state."}, "notes": ["A learned potential took the relaxation's first steps, and DFT finished it. No distortion of lower symmetry was looked for, except any that an order of spins or orbitals brings, so the crystal may be unstable against one.", "The hull is built from a list of measured and predicted phases of these elements, in the same method. Most of those were relaxed by a learned potential and then loosely by DFT, which in a few left the potential's cell as it was.", "In our tests the cohesive energies of 22 transition metals missed by 0.4 eV per atom on average, and a compound carries its elements' errors in proportion.", "The states at the Fermi level are averaged over about 0.1 eV.", "A label such as Y1 counts that element's sites, in the structure's order.", "The formation energy is relative to hcp Y (ferromagnetic in r²SCAN, unlike the real metal; the moments lower that metal by about 40 meV per Y atom), black P (measured enthalpies usually start from red P or else from white P, which lies higher), trigonal Se and orthorhombic S₈.", "Our list of phases has no other structure of this formula, so none was compared."], "values": {"formation_energy_eV_per_atom": -2.149, "energy_above_hull_meV_per_atom": 11, "cohesive_energy_eV_per_atom": 5.72, "band_gap_eV": 0.0, "states_at_fermi_level_per_eV_per_atom": 0.31, "unenhanced_sommerfeld_coefficient_mJ_per_K2_per_mol_of_atoms": 0.73, "density_g_per_cm3": 4.8, "volume_Å3_per_atom": 22.22, "magnetic_order": "none", "dimensions_of_bonding": 3, "is_polar": false, "nearest_neighbours_Å": {"Y–P": 2.74, "Y–S": 2.74, "Y–Se": 2.88}, "neighbours": {"Y1": "3 P (1 at 2.77 and 2 at 2.78 Å) and 3 S at 2.86 Å [YP₃S₃ octahedron]", "Y2": "2 P at 2.76 Å, 3 S (1 at 2.78 and 2 at 2.86 Å) and 1 Se at 2.90 Å [YP₂S₃Se octahedron, angles 86 to 93°]", "Y3": "1 P at 2.74 Å, 3 S (2 at 2.74 and 1 at 2.83 Å) and 2 Se at 2.88 Å [YPS₃Se₂ octahedron, angles 87 to 93°]", "P": "6 Y at 2.74 to 2.78 Å", "Se": "6 Y (4 at 2.88 and 2 at 2.90 Å)", "S1": "6 Y (4 at 2.74 and 2 at 2.86 Å)", "S2": "6 Y (1 at 2.78, 1 at 2.83 and 4 at 2.86 Å)"}, "shortest_distances_of_other_pairs_Å": {"Y–Y": 3.78}, "lowest_mixture_of_other_formulas": [{"formula": "Y3PS2", "space_group": "Immm", "share_of_atoms": 0.5, "formation_energy_eV_per_atom": -2.194, "structure_is_from": "Alexandria"}, {"formula": "Y8P3Se4S", "space_group": "R-3m", "share_of_atoms": 0.333, "formation_energy_eV_per_atom": -2.081, "structure_is_from": "Alexandria"}, {"formula": "Y4PS3", "space_group": "I4/mmm", "share_of_atoms": 0.167, "formation_energy_eV_per_atom": -2.216, "structure_is_from": "Alexandria"}], "energy_above_that_mixture_meV_per_atom": 11}, "structure": {"cell": {"a": 17.312, "b": 3.969, "c": 7.964, "beta": 102.99}, "sites": [["Y", "4i", 0.1696, 0, 0.5786], ["Y", "4i", 0.1716, 0, 0.0957], ["Y", "4i", 0.4961, 0, 0.7353], ["P", "4i", 0.3337, 0, 0.6671], ["Se", "2a", 0, 0, 0], ["S", "2c", 0, 0, 0.5], ["S", "4i", 0.3362, 0, 0.1654]], "relaxed_in": "r²SCAN", "before_relaxation": {"source": "a calculated one from the Alexandria database", "space_group": "C2/m", "cell": {"a": 17.352, "b": 3.977, "c": 7.973, "beta": 102.94}, "sites": [["Y", "4i", 0.1694, 0, 0.5786], ["Y", "4i", 0.1721, 0, 0.0959], ["Y", "4i", 0.4957, 0, 0.735], ["P", "4i", 0.3334, 0, 0.667], ["Se", "2a", 0, 0, 0], ["S", "2c", 0, 0, 0.5], ["S", "4i", 0.3364, 0, 0.1653]]}}, "notes_on_the_results": {"notes": ["Through its 3 P and 3 S, Y1 shares edges with 12 Y, and corners with 6 Y (Y–P/S–Y 175 to 180°). Through its 2 P, 1 Se and 3 S, Y2 shares edges with 12 Y, and corners with 6 Y (Y–P/S/Se–Y 175 to 180°). Through its 1 P, 2 Se and 3 S, Y3 shares edges with 12 Y, and corners with 6 Y (Y–S/P/Se–Y 175 to 180°).", "No lower state came from starting with parallel spins."]}, "run_times": {"relaxation_and_ground_state": ["The learned potential PET-MAD, first guess at the structure, which DFT may not use (12 atoms): 16 s on 4 vCPUs (AMD EPYC).", "r²SCAN single point, 2 runs (12 atoms): 16 s (144 k-points, light settings) and 19 s (36 k-points, spin-polarised) on 4 vCPUs (AMD EPYC).", "r²SCAN single point, 3 runs (12 atoms): from 9 s (144 k-points, spin-polarised, light settings) to 15 s (405 k-points) on 16 vCPUs (AMD EPYC), summing to 35 s.", "r²SCAN relaxation, 2 runs (12 atoms, 4 steps): 12 s (160 k-points) and 17 s (405 k-points) on 16 vCPUs (AMD EPYC).", "r²SCAN single point with band energies (12 atoms, 200 k-points, bands at 282 k-points): 19 s on 16 vCPUs (AMD EPYC).", "Together these used 26 vCPU-minutes."]}}